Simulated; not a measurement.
{"formula": "CoNiSi", "space_group": "Pnma", "property": "pair of antisites", "of": {"defect": "Co and Ni on each other's sites", "charge": 0}, "method": {"name": "r²SCAN supercell, relaxed in a fixed cell", "program": "dft", "known_error": "It wasn't checked against measurement; in our tests larger cells changed it by up to 0.52 eV, and may change it by more where the two atoms aren't neighbours or leave their sites."}, "notes": ["Two nearby atoms of unlike elements, from among Co, Ni and Si, were exchanged in an antiferromagnetic supercell of 96 atoms that repeats every 9.3 Å, and all atoms were relaxed in the fixed cell.", "The remaining notes are on the crystal's structure and ground state.", "r²SCAN puts the magnetic metals Cr, Fe and Co too low in energy beside many of their compounds, so one that has been made can seem unstable, most of all where that element is among its competing phases.", "r²SCAN can give a metal moments that are too large, or that the real one lacks, and can choose the wrong order."], "caution": "Some of these results are doubtful; see the notes after them.", "values": {"energy_to_exchange_two_nearby_atoms_eV": -0.01}, "structure": {"cell": {"a": 4.907, "b": 3.7, "c": 7.031}, "sites": [["Co", "4c", 0.0405, 0.25, 0.2119], ["Ni", "4c", 0.1727, 0.25, 0.561], ["Si", "4c", 0.2077, 0.25, 0.8875]], "relaxed_in": "r²SCAN", "starting_structure": "a calculated one from the Materials Project"}, "ground_state": {"method": "r²SCAN", "program": "dft", "energy_above_hull_meV_per_atom": 6, "magnetic_order": "antiferromagnetic", "kind_of_order_is_decided_in_this_method": false}, "notes_on_the_results": {"notes": ["The cheapest pair is Co–Ni (2.63 Å), whose exchange takes −0.01 eV. Since that is below zero, the crystal is lower with some atoms exchanged than in this order.", "The mean distance to the atoms that were nearest to each site goes from 2.48 to 2.48 Å with Ni on Co's site (2 Co, 3 Ni and 5 Si, which end at 2.33 to 2.55 Å) and from 2.41 to 2.39 Å with Co on Ni's site (3 Co and 4 Si, which end at 2.26 to 2.57 Å).", "The exchanged atoms' moments: Co −0.1 μB, against −1.2 on its own site. Each is counted in a sphere whose size follows the atom's shortest bond, so part of a change can come from that. It has a net moment of 0.95 μB.", "A learned potential (PET-OMat) gave DFT its first guesses, and found no other low minimum by pushing the atoms around this pair, leaving aside any in which it goes back. Also relaxed: Co–Ni (2.55 Å), 0.01 eV higher; Co–Ni (2.67 Å), 0.01 eV higher; Co–Ni (2.54 Å), 0.01 eV higher; Co–Ni (2.64 Å), 0.02 eV higher. Further pairs were relaxed only with that potential, which puts Co–Si (2.32 Å), Ni–Si (2.29 Å), Co–Si (2.55 Å) and 3 more higher, though it can misrank them.", "The remaining notes are on the crystal's structure and ground state.", "The magnetic order is undecided, since the lowest states are too close to rank with confidence."]}, "run_times": {"this_property": ["The learned potential PET-OMat, relaxations of a supercell with an antisite pair (96 atoms, 11 defect positions): 35 s on 16 vCPUs (AMD EPYC).", "r²SCAN relaxation in a fixed cell, 5 runs (96 atoms, 15 k-points, spin-polarised, 4 steps): 3.9 to 7.9 min each on 16 vCPUs, summing to 29 min.", "r²SCAN relaxation in a fixed cell (96 atoms, 15 k-points, spin-polarised, 4 steps): 9 s on one H100 GPU.", "r²SCAN single point, 19 runs (spin-polarised): from 51 s (24 atoms, 576 k-points) to 8.7 min (96 atoms, 15 k-points) on 16 vCPUs, summing to 73 min.", "r²SCAN single point, 2 runs (96 atoms, 15 k-points, spin-polarised): 8 s each on one H100 GPU.", "r²SCAN single point (24 atoms, 60 k-points, spin-polarised): 24 s on 4 vCPUs (Intel Xeon 6975P-C).", "r²SCAN single point, 5 runs (96 atoms, 144 k-points, spin-polarised): 11 to 44 min each on 32 vCPUs, summing to 2.0 h.", "Together these used 92 vCPU-hours and 25 s of an H100.", "Its runs, timed or not, include those on the perfect crystal."]}}